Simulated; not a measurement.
{"formula": "Cu2Al2Se3S", "space_group": "C2", "property": "second-order optical susceptibility", "method": {"name": "r²SCAN perturbation theory to third order, for the electrons at low frequency with the ions held", "program": "The DFT code for the response and 0.2.0 for the crystal's structure, with our own scripts for the figures over directions", "known_error": "In our tests on 17 crystals with gaps over 1.5 eV in r²SCAN, a main entry was typically 15% from the one measured with infrared light and at worst 3 times it, in NaNO₂, and small entries were far rougher."}, "notes": ["The response has local fields but no excitons, and keeps r²SCAN's own gap, which is about 1.7 eV on its k-mesh, though a mesh can miss the band edges.", "d is half of χ⁽²⁾, in Voigt's notation with x along a, y along b and z normal to both. Symmetry, and Kleinman's at low frequency, gives the entries that aren't listed, and all change sign in the inverted crystal.", "A powder's d is Kurtz and Perry's root mean square over orientations, which ignores phase matching. The largest d is a size, without its sign.", "Where copper's 3d shell is filled, it lies too high in r²SCAN, which tends to make the gap far too narrow, so the electrons' response may be several times too large.", "The remaining notes are on the crystal's structure and ground state.", "r²SCAN puts Cu's and Ag's filled d levels too high, so such a compound's gap is typically 0.6 to 1.1 eV too narrow, and can close."], "structure": {"cell": {"a": 12.183, "b": 5.519, "c": 5.516, "beta": 116.53}, "sites": [["Cu", "4c", 0.1179, 0, 0.8518], ["Al", "4c", 0.1226, 0.4793, 0.3786], ["Se", "2a", 0, 0.7332, 0], ["Se", "4c", 0.2502, 0.734, 0.7502], ["S", "2b", 0, 0.2471, 0.5]], "relaxed_in": "r²SCAN", "starting_structure": "a calculated one from the Open Quantum Materials Database"}, "values": {"powder_d_pm_per_V": 2.78, "largest_d_with_pump_and_harmonic_polarised_alike_pm_per_V": 4.67, "light_polarised_for_that_d": "at θ = 78° from z and φ = 50° from x", "d_pm_per_V": {"d22": 3.83, "d16": 2.72, "d14": 1.17, "d23": -0.45}, "refractive_indices_for_light_polarised": {"at θ = 83° from z and φ = 180° from x": 2.574, "along b": 2.597, "at θ = 7° from z and φ = 0° from x": 2.61}, "miller_ratio_pm_per_V": 0.015}, "ground_state": {"method": "r²SCAN", "program": "dft", "energy_above_hull_meV_per_atom": 4, "magnetic_order": "none"}, "notes_on_the_results": {"notes": ["Miller's ratio is the powder's d over the cube of the mean linear susceptibility. The run bounds its own numerical error at 0.01 pm/V in an entry of d, which leaves out the errors of the cutoff and the PAW data.", "The structure was relaxed with older ones."]}, "run_times": {"this_property": ["r²SCAN DFPT Raman tensors and χ⁽²⁾ with their ground state (8 atoms, 4×4×4 k-mesh, further k-points of its own for the field's response): 4.2 min on 16 vCPUs (Intel Xeon)."]}}